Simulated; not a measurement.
{"material": "amorphous Ge₈₇Si₁₃ oxide", "nominal_atomic_percent": {"Ge": 29.0, "O": 66.67, "Si": 4.33}, "how_its_cells_were_made": "The learned potential PET-MAD-S 1.6 cooled 6 melts of about 100 atoms (starting temperature 3500 to 3900 K) at 77 to 85 K/ps, with its pressure corrected to DFT's, to 45% of their starting temperature, and then to 300 K in a few ps. VASP, in r²SCAN+rVV10 without spin, then relaxed each glass's atoms and volume at 0 K. Springs kept the hot anions from pairing. So fast a quench leaves more disorder than a real glass has, and the composition may really crystallise or unmix.", "cell": "Number 1 of 6. One cell's values scatter about the glass's.", "atoms_in_the_cell": {"Ge": 29, "O": 66, "Si": 4}, "structure": {"method": "A learned potential's quench, last relaxed in r²SCAN+rVV10 by our DFT code.", "cubic_cell_side_angstrom": 11.618, "positions_angstrom": {"Ge": [[6.28, 9.15, 7.69], [7.8, 4.33, 7.22], [1.3, 6.77, 9.03], [3.59, 1.13, 2.75], [4.05, 5.66, 2.25], [5.42, 6.21, 7.62], [0.64, 0.92, 4.02], [10.41, 4.99, 8.89], [10.4, 0.6, 6.63], [8.94, 3.57, 11.28], [11.52, 8.42, 2.0], [7.71, 11.03, 5.43], [6.91, 5.95, 0.7], [2.09, 7.47, 0.39], [7.54, 10.63, 10.05], [0.36, 10.91, 11.59], [10.02, 5.16, 5.17], [0.82, 4.16, 6.34], [11.16, 7.92, 6.89], [8.09, 1.72, 8.8], [3.57, 4.56, 9.38], [3.26, 10.38, 0.8], [10.6, 10.09, 8.92], [3.37, 5.68, 5.41], [2.67, 3.28, 0.82], [1.18, 9.3, 4.61], [6.03, 8.96, 0.37], [6.54, 8.8, 3.65], [11.19, 2.09, 1.15]], "O": [[7.15, 2.91, 7.98], [7.51, 4.59, 11.39], [3.62, 1.86, 1.16], [3.02, 4.26, 2.23], [5.31, 8.57, 4.85], [6.51, 9.4, 9.38], [3.77, 11.05, 2.32], [4.39, 11.02, 5.04], [1.67, 5.63, 5.8], [0.44, 7.13, 0.89], [5.74, 5.36, 1.87], [2.25, 9.01, 1.17], [1.15, 7.77, 7.61], [6.3, 5.03, 6.72], [7.55, 9.93, 6.77], [4.01, 4.07, 5.63], [11.17, 1.42, 2.76], [0.98, 8.13, 3.36], [9.71, 3.03, 1.14], [4.26, 1.59, 6.37], [8.44, 2.12, 10.45], [2.08, 5.23, 8.73], [3.96, 3.28, 8.28], [0.01, 1.31, 5.61], [1.02, 10.85, 3.86], [4.95, 1.57, 3.75], [3.82, 6.33, 3.85], [2.22, 7.54, 10.28], [7.34, 10.33, 3.87], [8.74, 5.22, 8.42], [8.34, 6.52, 1.49], [9.49, 1.62, 7.72], [5.79, 8.68, 2.09], [10.39, 6.45, 6.32], [1.93, 2.87, 6.64], [4.65, 9.55, 7.18], [8.72, 4.16, 5.75], [9.36, 11.5, 5.42], [11.41, 9.1, 5.64], [2.7, 9.03, 5.4], [7.27, 10.19, 0.12], [11.11, 0.8, 11.57], [4.88, 5.72, 9.23], [9.26, 10.71, 9.82], [6.64, 0.77, 5.66], [6.33, 7.33, 11.37], [9.92, 8.2, 2.64], [11.31, 10.01, 1.31], [3.51, 6.62, 0.9], [10.34, 4.14, 10.4], [9.64, 5.75, 3.6], [10.09, 8.65, 8.08], [4.04, 6.69, 6.67], [2.19, 1.67, 3.68], [7.0, 0.37, 9.08], [3.37, 4.03, 11.01], [0.22, 9.92, 10.14], [0.95, 3.09, 0.73], [4.55, 9.74, 11.43], [6.61, 7.46, 7.63], [11.27, 11.17, 7.72], [7.69, 7.51, 3.88], [11.34, 4.11, 7.71], [11.35, 4.05, 4.97], [11.23, 6.46, 9.38], [2.06, 11.41, 0.04]], "Si": [[3.55, 2.97, 6.73], [5.08, 0.86, 5.21], [8.89, 7.0, 2.92], [4.22, 9.52, 5.61]]}}, "density": {"method": "The volume that VASP's r²SCAN+rVV10 gave after the learned potential's quench.", "known_error": "It was 4% from the measured density (root mean square) in 45 oxide glasses and dense films.", "g_per_cm3": 3.47}, "thermal_conductivity": {"method": "Calculated by the harmonic theory of Allen and Feldman, in r²SCAN+rVV10 without spin, by our plane-wave PAW DFT code. That relaxed the cell's atoms again at its volume, to 0.003 eV/Å, and found its force constants by perturbation theory, at 500 eV and Γ. They were interpolated to 4×4×4 wavevectors, with the long-ranged forces of the Born charges. A mode's diffusivity sums its couplings to the others by the heat flux, and we gave that sum's delta function a Gaussian's standard deviation of 1.1 meV, which is four spacings of the lower half of the modes. The modes have Bose–Einstein statistics, and the structure is frozen at every temperature. Anharmonicity, the long free paths of sound waves, any electrons' heat and a film's interfaces are left out.", "known_error": "It usually reads low, and it failed its check on films. For about 55 bulk oxide glasses at room temperature, it gave a median 0.8 of the measured value, and 0.65 to 1.1 for eight in ten. About a quarter of those were measured as diffusivities, which we multiplied by our own heat capacities. For 19 oxide and nitride films the median was 0.8 too, but that range was 0.5 to 1.6, and it predicted the changes between one laboratory's films no better than assuming none. In–Zn and In–Ga–Zn oxides read 0.45 to 0.75, and no oxide of Hf or Zr could be checked. Other temperatures are nearly unchecked, and the cold values can be much lower still, as Si₃N₄'s was at 100 K.", "at_300_k_w_per_m_k": 0.63, "along_x_y_and_z_at_300_k_w_per_m_k": [0.623, 0.62, 0.646], "by_temperature_w_per_m_k": {"100 K": 0.406, "150 K": 0.507, "200 K": 0.564, "250 K": 0.602, "300 K": 0.63, "400 K": 0.667, "500 K": 0.69, "600 K": 0.705}}, "dielectric_response": {"method": "Perturbation theory in r²SCAN+rVV10 by our DFT code, on a shifted 2×2×2 mesh, with the ions' part from the harmonic modes at Γ. One soft mode can dominate that part in a cell.", "known_error": "These weren't themselves checked against measurements. In 356 oxide cells both constants were a median 2% above those of a method in VASP, whose static constant erred by about 25% against measured oxides. That one was 1.6 to 1.8 times too high for five of nine films with much La or Zr, and only 0.4 to 0.6 of the four highest measured constants, those of Nb₂O₅, SrTa₂O₆, LaLuO₃ and a bismuth borate.", "electronic_dielectric_constant": 2.56, "static_dielectric_constant": 5.3, "mean_born_charges_e": {"Ge": 3.29, "O": -1.65, "Si": 3.32}}, "run_times": ["r²SCAN+rVV10 relaxation, perturbation theory with a field and Allen–Feldman sums in our DFT code (99 atoms): 976 s on 16 vCPUs (AMD EPYC)."]}